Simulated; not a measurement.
{"formula": "Ni3(O2)4", "space_group": "R-3", "property": "orbital make-up of the electronic states", "method": {"name": "r²SCAN+U (U = 2.4 eV on Ni), with Löwdin's projections of the states", "program": "our DFT code", "known_error": "In our tests on eleven compounds of Cr to Ni, VASP's U, which acts on other orbitals than our DFT code's, gave the d states 1 to 9 points more of the valence edge, in one made the lowest empty state another band's, and moved the d states' centre up by up to 0.4 eV and the anion's p down by up to 0.6 in the five where those were compared, while another choice of orbitals often changes a share by 10 to 60% of itself."}, "notes": ["Our DFT code projects the states on free atoms' orbitals, made orthogonal by Löwdin's method, and our own script averages over energy, so counts and shares are approximate.", "A shell's centre is the mean energy of the middle 80% of its filled states, over all its element's atoms, and its marks are the means around their 10% and 90% points. Its count includes its share of the bonds, so a formally empty shell has one too.", "What a shell has below the lowest energy that is counted, as in the 2s bands of N, O and F, is left out, so its count can be short.", "Energies are from the Fermi level, and states are counted down to −12 eV. A shell may have gaps between its marks, so its centre is a mean and needn't be a level. Weight in a distant band can pull a mark far out, and the centre too.", "The U lowers the filled states of the shell that it acts on and raises the empty ones, so these figures depend on its size.", "Densities of states are of both spins, and are converged to about 5%, except beside narrow peaks and in dips. Those at the Fermi level are averaged over about 0.1 eV, so beside a steep edge they take in its tail.", "The rest of the states lies in shells that aren't named, such as most elements' outer s, or in no orbital, as between the atoms. Most metals' empty p shells aren't projected on, so their neighbours' counts and shares take in part of that weight.", "The remaining notes are on the crystal's structure and ground state.", "r²SCAN+U can choose the wrong magnetic order, or give one to a crystal that really has none."], "caution": "The crystal's structure or ground state is in some doubt; see the notes after the results.", "values": {"filled_shells": {"Ni 3d": {"electrons_per_atom": 8.2, "centre_eV": -3.73, "lower_mark_eV": -6.5, "upper_mark_eV": -2.2}, "O 2p": {"electrons_per_atom": 4.4, "centre_eV": -5.01, "lower_mark_eV": -8.3, "upper_mark_eV": -0.9}}, "states_at_the_fermi_level_per_eV_per_atom": 0.32, "mean_states_per_eV_per_atom_in_ranges_from_the_fermi_level": {"−1.5 to 0 eV": 0.45, "−0.3 to 0 eV": 0.3, "0 to 0.3 eV": 0.33, "0 to 1.5 eV": 0.12}, "shares_at_the_fermi_level_percent": {"O 2p": 81, "Ni 3d": 16, "the rest": 2}, "states_at_the_fermi_level_per_eV_per_atom_of_its_element": {"Ni 3d": 0.19, "O 2p": 0.36}}, "structure": {"cell": {"a": 6.67, "c": 8.052}, "sites": [["Ni", "9d", 0.5, 0, 0.5], ["O", "6c", 0, 0, 0.0902], ["O", "18f", 0.0491, 0.4352, 0.0258]], "relaxed_in": "r²SCAN+U (U = 2.4 eV on Ni)", "starting_structure": "a calculated one from the Open Quantum Materials Database"}, "ground_state": {"method": "r²SCAN+U", "program": "our DFT code", "energy_above_hull_meV_per_atom": 92, "magnetic_order": "ferrimagnetic"}, "notes_on_the_results": {"notes": ["Within 1.5 eV of the Fermi level the density of states, per eV and atom and averaged over about 0.1 eV, is highest (0.63) at −1.05 eV. It stays above half of that from −1.73 to −0.28 eV. Within 1.5 eV of the Fermi level it is lowest (0.000) at the upper end of that range.", "The remaining notes are on the crystal's structure and ground state.", "In its magnetic order, a distortion strains the crystal by up to 0.2%, which is averaged out in the structure that is given.", "The electrons with a U may settle in several states, and this is the lowest that a search found in this cell.", "The crystal comes out as a metal with its U, which suits insulators: a U favours moments, and an order of charges or orbitals that would open a gap can be missed."]}, "run_times": {"this_property": ["Our DFT code, r²SCAN+U single point with density of states (11 atoms, 8×8×8 k-mesh, 14×14×14 k-mesh for the density of states, spin-polarised): 3.0 min on 16 vCPUs (Intel Xeon)."]}}